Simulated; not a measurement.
{"formula": "TiNbP2", "space_group": "P-3m1", "property": "relaxed structure and formation energy", "method": {"name": "r²SCAN", "program": "dft", "known_error": "On compounds other than oxides and halides in our tests, it missed measured formation enthalpies by 0.06 eV per atom and volumes by 1.6% on average. Its competing phases and elements may have used any of our builds. Put on one zero, their energies agreed within 0.13 meV per atom in nine of ten, but about one magnetic run in fifty ended in another state."}, "notes": ["A learned potential took the relaxation's first steps, and DFT finished it. No distortion of lower symmetry was looked for, except any that an order of spins or orbitals brings, so the crystal may be unstable against one.", "The hull is built from a list of measured and predicted phases of these elements, in the same method. Most of those were relaxed by a learned potential and then loosely by DFT, which in a few left the potential's cell as it was.", "In our tests the cohesive energies of 22 transition metals missed by 0.4 eV per atom on average, and a compound carries its elements' errors in proportion.", "The states at the Fermi level are averaged over about 0.1 eV.", "The formation energy is relative to ω-Ti (lower in r²SCAN than its usual form), bcc Nb and black P (measured enthalpies usually start from red P or else from white P, which lies higher).", "Our list of phases has no other structure of this formula, so none was compared."], "caution": "Some of these results are doubtful; see the notes after them.", "values": {"formation_energy_eV_per_atom": -1.112, "energy_above_hull_meV_per_atom": 99, "cohesive_energy_eV_per_atom": 5.58, "band_gap_eV": 0.0, "states_at_fermi_level_per_eV_per_atom": 0.64, "unenhanced_sommerfeld_coefficient_mJ_per_K2_per_mol_of_atoms": 1.51, "density_g_per_cm3": 5.27, "volume_Å3_per_atom": 15.97, "magnetic_order": "antiferromagnetic", "kind_of_order_is_decided_in_this_method": false, "net_moment_μB_per_formula_unit": 0.0, "dimensions_of_bonding": 3, "is_polar": false, "nearest_neighbours_Å": {"Ti–P": 2.51, "Nb–P": 2.55}, "neighbours": {"Ti": "6 P at 2.51 Å, 2 Nb at 3.15 Å and 6 Ti at 3.42 Å [TiP₆ octahedron, angles 86 to 94°]", "Nb": "6 P at 2.55 Å, 2 Ti at 3.15 Å and 6 Nb at 3.42 Å [NbP₆ octahedron, angles 84 to 96°]", "P": "3 Ti at 2.51 Å and 3 Nb at 2.55 Å"}, "lowest_mixture_of_other_formulas": [{"formula": "NbP", "space_group": "I4_1md", "share_of_atoms": 0.5, "formation_energy_eV_per_atom": -1.107, "structure_is_from": "the Materials Project"}, {"formula": "TiP", "space_group": "P6_3/mmc", "share_of_atoms": 0.5, "formation_energy_eV_per_atom": -1.314, "structure_is_from": "the Materials Project"}], "energy_above_that_mixture_meV_per_atom": 99}, "structure": {"cell": {"a": 3.422, "c": 6.297}, "sites": [["Ti", "1a", 0, 0, 0], ["Nb", "1b", 0, 0, 0.5], ["P", "2d", "1/3", "2/3", 0.2447]], "relaxed_in": "r²SCAN", "before_relaxation": {"source": "a calculated one from the Alexandria database", "space_group": "P-3m1", "cell": {"a": 3.36, "c": 6.496}, "sites": [["Ti", "1a", 0, 0, 0], ["Nb", "1b", 0, 0, 0.5], ["P", "2d", "1/3", "2/3", 0.2442]]}}, "notes_on_the_results": {"notes": ["Through its 6 P, Ti shares faces with 2 Nb, edges with 6 Ti, and corners with 12 Nb. Through its 6 P, Nb shares faces with 2 Ti, edges with 6 Nb, and corners with 12 Ti.", "The magnetic order is undecided, since the lowest states are too close to rank with confidence. Only some starts reach its moments, and DFT often gives such a metal moments that the real one lacks, so this one's may not be real."]}, "run_times": {"relaxation_and_ground_state": ["The learned potential PET-MAD, first guess at the structure, which DFT may not use (4 atoms): 11 s on 4 vCPUs (AMD EPYC).", "r²SCAN single point, 8 runs: from 6 s (4 atoms, 576 k-points, light settings) to 27 s (8 atoms, 288 k-points, spin-polarised, light settings) on 4 vCPUs (Intel Xeon), summing to 2.0 min.", "r²SCAN single point (8 atoms, 2,178 k-points, spin-polarised): 21 s on 16 vCPUs (Intel Xeon).", "r²SCAN relaxation, 2 runs (4 atoms, 726 k-points, spin-polarised, 6 steps): 13 to 14 s each on 4 vCPUs (Intel Xeon).", "r²SCAN relaxation, 3 runs: from 8 s (4 atoms, 3,993 k-points, 5 steps) to 25 s (8 atoms, 2,178 k-points, spin-polarised, 4 steps) on 16 vCPUs, summing to 47 s.", "r²SCAN single point with band energies (8 atoms, 2,178 k-points, bands at 182 k-points, spin-polarised): 58 s on 16 vCPUs (Intel Xeon).", "Together these used 44 vCPU-minutes."]}}